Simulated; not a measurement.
{"formula": "KPa(AsO4)2", "space_group": "P-3m1", "property": "relaxed structure and formation energy", "method": {"name": "r²SCAN", "program": "dft", "known_error": "On compounds of Pa to Cm in our tests, with or without rVV10, it missed over 50 measured formation enthalpies by 0.07 to 0.08 eV per atom and 147 volumes by 2.2% on average. Its competing phases and elements may have used any of our builds. Put on one zero, their energies agreed within 0.13 meV per atom in nine of ten, but about one magnetic run in fifty ended in another state."}, "notes": ["The values with spin–orbit coupling rest on a further run, with no atom moved. All the others leave it out. With Pa to Cm we haven't tested the coupling's effect on the formation energy against measurement, and it can differ much between functionals and between programs.", "The hull is built from a list of measured and predicted phases of these elements, in the same method. Most of those were relaxed by a learned potential and then loosely by DFT, which in a few left the potential's cell as it was.", "In our tests the cohesive energies of Th to Cm missed by up to 1 eV per atom.", "A label such as O1 counts that element's sites, in the structure's order.", "The formation energy is relative to bcc K, tetragonal Pa, black As (not its usual form) and O₂ molecules.", "Our list of phases has no other structure of this formula, so none was compared.", "Few compounds of Pa have been made, so a missing competing phase is likelier than usual.", "Protactinium has no stable isotope, so this crystal is radioactive.", "Where empty 5f levels set the gap, that in r²SCAN can be far narrower than a hybrid functional's, and we haven't tested it against measurement.", "With spin–orbit coupling a gap in r²SCAN is usually too narrow, so it needn't be nearer the real one than the gap without."], "structure": {"cell": {"a": 5.655, "c": 7.505}, "sites": [["K", "1a", 0, 0, 0], ["Pa", "1b", 0, 0, 0.5], ["As", "2d", "1/3", "2/3", 0.2303], ["O", "2d", "1/3", "2/3", 0.0138], ["O", "6i", 0.1741, 0.8259, 0.3246]], "relaxed_in": "r²SCAN", "before_relaxation": {"source": "a calculated one from the Alexandria database", "space_group": "P-3m1", "cell": {"a": 5.741, "c": 7.968}, "sites": [["K", "1a", 0, 0, 0], ["Pa", "1b", 0, 0, 0.5], ["As", "2d", "1/3", "2/3", 0.2465], ["O", "2d", "1/3", "2/3", 0.0389], ["O", "6i", 0.1731, 0.8269, 0.336]]}}, "values": {"formation_energy_eV_per_atom": -2.189, "energy_above_hull_meV_per_atom": 19, "cohesive_energy_eV_per_atom": 5.16, "band_gap_eV": 2.91, "gap_is_direct": false, "least_direct_gap_eV": 2.93, "density_g_per_cm3": 4.38, "volume_Å3_per_atom": 17.32, "magnetic_order": "none", "formation_energy_with_spin_orbit_eV_per_atom": -2.199, "band_gap_with_spin_orbit_eV": 2.8, "least_direct_gap_with_spin_orbit_eV": 2.81, "dimensions_of_bonding": 3, "is_polar": false, "nearest_neighbours_Å": {"As–O": 1.62, "Pa–O": 2.15, "K–O": 2.97}, "neighbours": {"K": "12 O (6 at 2.97 and 6 at 3.27 Å)", "Pa": "6 O at 2.15 Å [PaO₆ octahedron, angles 87 to 93°]", "As": "4 O (1 at 1.62 and 3 at 1.71 Å) [AsO₄ tetrahedron, angles 104 to 114°]", "O1": "1 As at 1.62 Å and 3 K at 3.27 Å", "O2": "1 As at 1.71 Å, 1 Pa at 2.15 Å and 1 K at 2.97 Å"}, "shortest_distances_of_other_pairs_Å": {"K–Pa": 3.75}, "lowest_mixture_of_other_formulas": [{"formula": "PaO(AsO4)", "space_group": "C2/c", "share_of_atoms": 0.583, "formation_energy_eV_per_atom": -2.593, "structure_is_from": "Alexandria"}, {"formula": "KAsO3", "space_group": "Pbcn", "share_of_atoms": 0.417, "formation_energy_eV_per_atom": -1.671, "structure_is_from": "the Materials Project"}], "energy_above_that_mixture_meV_per_atom": 19}, "notes_on_the_results": {"notes": ["DFT reaches this structure both by itself and after a learned potential has taken the relaxation's first steps. No distortion of lower symmetry was looked for, except any that an order of spins or orbitals brings, so the crystal may be unstable against one.", "Through its 6 O, Pa shares corners with 6 As. Through its 4 O, As shares corners with 3 Pa. That count leaves out K.", "No moments survive from a start with parallel spins.", "The band gap is indirect, from L to A. The least direct gap lies at Γ."]}, "run_times": {"relaxation_and_ground_state": ["The learned potential PET-MAD, first guess at the structure, which DFT may not use (12 atoms): 12 s on 4 vCPUs (AMD EPYC).", "r²SCAN single point, 4 runs (12 atoms): from 13 s (36 k-points) to 22 s (240 k-points) on 4 vCPUs (Intel Xeon), summing to 68 s.", "r²SCAN relaxation, 2 runs (12 atoms, 7 steps): 19 s (48 k-points) and 24 s (36 k-points) on 4 vCPUs (Intel Xeon).", "r²SCAN single point with band energies, 2 runs (12 atoms, 48 k-points): 16 s (bands at 12 k-points) and 22 s (bands at 40 k-points) on 4 vCPUs (Intel Xeon).", "r²SCAN+SOC single point with band energies, 2 runs (12 atoms, 36 k-points): 4 s (bands at 9 k-points) and 6 s (with a search for the band edges over many further k-points) on 16 vCPUs (AMD EPYC).", "Together these used 13 vCPU-minutes."]}}